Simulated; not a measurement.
{"formula": "Th2Ta6O19", "space_group": "P6_3/mcm", "property": "band gap", "method": {"name": "HSE06, without phonons or spin–orbit coupling, but for the values that name the coupling", "program": "dft"}, "notes": ["HSE06's band edges were sought on its k-mesh, at points where the ground state's bands lie at or near their edges, and where its own levels pointed to a narrower gap. So a place that symmetry doesn't fix is usually taken from those bands, and is only rough.", "The change that spin–orbit coupling makes to the gap is from HSE06 made self-consistent with it.", "Coordinates of k are in the reciprocal axes of the conventional cell."], "structure": {"cell": {"a": 6.378, "c": 20.058}, "sites": [["Th", "4d", "1/3", "2/3", 0], ["Ta", "12k", 0.3479, 0, 0.1567], ["O", "6g", 0.4068, 0, 0.25], ["O", "8h", "1/3", "2/3", 0.1458], ["O", "12k", 0.2376, 0, 0.6572], ["O", "12k", 0.3787, 0, 0.0577]], "relaxed_in": "r²SCAN", "starting_structure": "a calculated one from the Materials Project"}, "values": {"band_gap_eV": 4.82, "gap_type": "indirect", "valence_top_at": "near k = (0.11, 0.08, 0)", "conduction_bottom_at": "K", "least_direct_gap_eV": 4.98, "least_direct_gap_at": "M", "band_gap_with_spin_orbit_eV": 4.75, "least_direct_gap_with_spin_orbit_eV": 4.88}, "ground_state": {"method": "r²SCAN", "program": "dft", "energy_above_hull_meV_per_atom": 33, "band_gap_eV": 3.78, "band_gap_with_spin_orbit_eV": 3.72, "magnetic_order": "none"}, "notes_on_the_results": {"on_the_method": {"known_error": "In our tests on 35 oxides of early transition metals to which it gave over 4 eV, HSE06's gap was always wider than the measured one, mostly an edge of absorption, by 1.0 eV on average."}}, "run_times": {"this_property": ["HSE06 single point with band energies, 2 runs (54 atoms, 9 k-points): 32 s (bands at 3 k-points) and 40 s (bands at 5 k-points) on 32 vCPUs (AMD EPYC).", "HSE06+SOC single point with band energies (54 atoms, 9 k-points, bands at 3 k-points): 4.4 min on 32 vCPUs (AMD EPYC).", "Together these used 3.0 vCPU-hours."]}}